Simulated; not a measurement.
{"formula": "KGdCl4", "space_group": "P-1", "property": "relaxed structure and formation energy", "method": {"name": "r²SCAN+rVV10", "program": "dft"}, "notes": ["A learned potential took the relaxation's first steps, and DFT finished it. No distortion of lower symmetry was looked for, except any that an order of spins or orbitals brings, so the crystal may be unstable against one.", "The hull is built from a list of measured and predicted phases of these elements, in the same method. Most of those were relaxed by a learned potential and then loosely by DFT, which in a few left the potential's cell as it was.", "A label such as Cl1 counts that element's sites, in the structure's order.", "The formation energy is relative to bcc K, ferromagnetic hcp Gd and Cl₂ molecules.", "Its gap is called direct or indirect in the zone of the magnetic cell, which is twice as large as the crystal's primitive cell and folds its bands.", "The gap of a halide in r²SCAN+rVV10 is typically 25 to 35% too narrow, by our tests.", "r²SCAN+rVV10 can choose the wrong magnetic order, or give one to a crystal that really has none."], "caution": "Some of these results are doubtful; see the notes after them.", "structure": {"cell": {"a": 6.476, "b": 6.755, "c": 7.586, "alpha": 89.53, "beta": 91.26, "gamma": 80.59}, "sites": [["K", "2i", 0.2228, 0.2104, 0.0414], ["Gd", "2i", 0.2042, 0.7045, 0.4434], ["Cl", "2i", 0.0767, 0.4977, 0.7245], ["Cl", "2i", 0.101, 0.9924, 0.6968], ["Cl", "2i", 0.3512, 0.7506, 0.1278], ["Cl", "2i", 0.4176, 0.2997, 0.4052]], "relaxed_in": "r²SCAN+rVV10", "before_relaxation": {"source": "a guess, made by putting other elements into another crystal's structure, and relaxing or resizing it with learned potentials", "space_group": "P-1", "cell": {"a": 6.768, "b": 6.891, "c": 7.535, "alpha": 88.99, "beta": 88.92, "gamma": 77.85}, "sites": [["K", "2i", 0.2255, 0.2036, 0.0383], ["Gd", "2i", 0.2069, 0.6995, 0.4463], ["Cl", "2i", 0.0573, 0.4959, 0.7211], ["Cl", "2i", 0.0963, 0.9942, 0.6944], ["Cl", "2i", 0.3638, 0.7585, 0.1344], ["Cl", "2i", 0.436, 0.3093, 0.397]]}}, "values": {"formation_energy_eV_per_atom": -2.582, "energy_above_hull_meV_per_atom": 20, "cohesive_energy_eV_per_atom": 4.33, "band_gap_eV": 3.93, "gap_is_direct": true, "least_direct_gap_eV": 3.93, "density_g_per_cm3": 3.43, "volume_Å3_per_atom": 27.27, "magnetic_order": "antiferromagnetic", "kind_of_order_is_decided_in_this_method": false, "net_moment_μB_per_formula_unit": 0.0, "dimensions_of_bonding": 3, "is_polar": false, "nearest_neighbours_Å": {"Gd–Cl": 2.63, "K–Cl": 3.11}, "neighbours": {"K": "9 Cl (7 at 3.11 to 3.36 and 2 at 3.87 to 3.93 Å)", "Gd": "7 Cl at 2.63 to 2.87 Å", "Cl1": "2 Gd at 2.74 and 2.75 Å (100° apart) and 2 K at 3.11 and 3.13 Å", "Cl2": "2 Gd at 2.76 and 2.79 Å (109° apart) and 2 K at 3.16 and 3.36 Å", "Cl3": "1 Gd at 2.63 Å and 4 K (2 at 3.12 to 3.14 and 2 at 3.87 to 3.93 Å)", "Cl4": "2 Gd at 2.68 and 2.87 Å and 1 K at 3.11 Å"}, "lowest_mixture_of_other_formulas": [{"formula": "K2GdCl5", "space_group": "Pnma", "share_of_atoms": 0.667, "formation_energy_eV_per_atom": -2.558, "structure_is_from": "the Materials Project"}, {"formula": "GdCl3", "space_group": "P6_3/m", "share_of_atoms": 0.333, "formation_energy_eV_per_atom": -2.69, "structure_is_from": "the Materials Project"}], "energy_above_that_mixture_meV_per_atom": 20}, "notes_on_the_results": {"notes": ["The lowest orders that were compared lie within 1 meV per magnetic atom of each other, so in this method the crystal would order only below about 10 K, if at all, unless other pairs of spins couple more strongly.", "Through its 7 Cl, Gd shares edges with 3 Gd. That count leaves out K.", "Learned potentials relaxed some other structures of this formula and put them higher, and DFT didn't calculate them, so one may still be lower.", "The magnetic order is undecided, since the lowest states are too close to rank with confidence."], "on_the_method": {"known_error": "On compounds with a large volume per atom in our tests, it missed measured formation enthalpies by 0.06 eV per atom and volumes by 1.7% on average. Its competing phases and elements may have used any of our builds. Put on one zero, their energies agreed within 0.13 meV per atom in nine of ten, but about one magnetic run in fifty ended in another state."}}, "run_times": {"relaxation_and_ground_state": ["The learned potential PET-OMat, first guess at the structure, which DFT may not use (12 atoms): 11 s on 4 vCPUs (AMD EPYC).", "r²SCAN+rVV10 single point, 25 runs (spin-polarised): from 4 s (12 atoms, 32 k-points, light settings) to 38 s (24 atoms, 72 k-points) on 16 vCPUs, summing to 4.7 min.", "r²SCAN+rVV10 relaxation (12 atoms, 36 k-points, spin-polarised, 6 steps): 13 s on 16 vCPUs (AMD EPYC).", "r²SCAN+rVV10 single point with band energies, 3 runs (24 atoms, 72 k-points, spin-polarised): from 32 s (bands at 44 k-points) to 93 s (bands at 94 k-points) on 16 vCPUs, summing to 2.8 min.", "Together these used 2.1 vCPU-hours."]}}